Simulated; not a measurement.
{"material": "amorphous Hf₀.₅Si₀.₅O₁.₄₅N₀.₃₆ on 4H-SiC", "family": "amorphous insulators on GaN and silicon carbide", "design": {"channel": "4H-SiC", "host": "Si", "guest": "Hf", "share": 0.5, "nitrogen": 0.2}, "what": "one periodic stack of amorphous Hf₀.₅Si₀.₅O₁.₄₅N₀.₃₆ and 4H-SiC(0001), with two interfaces", "formula": "Hf19C120H24N16O64Si139", "method": "Quenched from the melt with the learned potential PET-MAD, and partly relaxed in r²SCAN with the channel's inner planes held. The barriers use this stack's line-up, HSE06 edges for the channel, and dielectric-dependent PBE0 edges for the vibrating glass. The channel is two mirrored halves, whose backs are capped with hydrogen and face each other across a gap.", "check_against_measurements": {"summary": "Barriers for holes were compared with 18 photoemission values from three groups, mostly of simple oxides on GaN. A change of insulator within one group's values was 0.63 eV off, against 1.03 eV for predicting no change, but among the metal oxides alone it was hardly better than predicting no change. Barriers for electrons failed the same check (1.6 eV off, no better than no change), and oxynitrides, the interface's own dipole and the other properties are unchecked.", "properties": {"barrier for holes": {"bar": "missed, with an error in a change of 0.63 eV, where 0.5 was allowed and predicting no change gives 1.03", "least_change_taken_as_resolved": "0.65 eV"}}, "failed": {"barrier for electrons": "an error in a change of 1.63 eV, against a bar of 0.50 and 1.60 for predicting no change"}}, "known_limit": "Against 12 measured cases on GaN and SiC, ten of this method's conduction edges were within about 0.8 eV, as often high as low. MgO's was about 3 eV too low, and that of an oxide of Al and Ti 1.5 eV too high. So a change in the barrier for electrons between insulators was no better than predicting none.", "caveats": ["By our own rule, a cell is partly crystallised if its cations' strongest Bragg peak is over half a perfect crystal's. Glassy ones have 0.15 to 0.4 of it, and some lie between.", "The hybrid's gaps of these glasses can miss those of real films by about 2 eV either way. Silica's is 9.9 eV against a measured 8.9 (Afanas'ev and Stesmans, 2000), and MgO's barriers on GaN are 2.3 eV for holes and 0.1 for electrons, against a measured 1.2 and 2.8 (Supardan and colleagues, 2019)."], "against_photoemission": "This very pair wasn't compared. In the check's Al₂Hf₂O₇ on 4H-SiC, the insulator's conduction edge over the channel's valence edge is 0.24 eV below one group's measured value, and the barrier for holes is 1.01 eV above one group's measured value. In the check's HfO₂ on 4H-SiC, the insulator's conduction edge over the channel's valence edge is 0.23 eV above one group's measured value, and the barrier for holes is 0.57 eV above one group's measured value. In the check's SiO₂ on 4H-SiC, the insulator's conduction edge over the channel's valence edge is 0.13 eV above one group's measured value, and the barrier for holes is 0.88 eV above one group's measured value. Nitrogen moves the valence edge, and this design may miss by another amount.", "quench_ps": 13.8, "partly_crystallised": false, "strongest_bragg_peak_of_the_cations": 0.2, "barriers_ev": {"electrons": 1.599, "holes": 1.064}, "r2scan_gap_at_one_k_point_ev": 2.829, "largest_force_left_ev_angstrom": 0.072, "structure_from_learned_potential": {"lattice_angstrom": [[9.228, 5.328, 0.0], [-9.228, 5.328, 0.0], [0.0, 0.0, 44.44]], "sites_fractional": [["Si", 0.0021, 0.504, 0.6175], ["Si", 0.1682, 0.84, 0.615], ["Si", 0.9997, 0.0019, 0.6166], ["Si", 0.1682, 0.3358, 0.6165], ["Si", 0.333, 0.6792, 0.6197], ["Si", 0.3323, 0.17, 0.6148], ["Si", 0.4958, 0.4995, 0.6162], ["Si", 0.6668, 0.8317, 0.621], ["Si", 0.5018, 0.0014, 0.6126], ["Si", 0.6604, 0.329, 0.6161], ["Si", 0.8406, 0.6693, 0.6166], ["Si", 0.827, 0.169, 0.6202], ["C", 0.1651, 0.6695, 0.6027], ["C", 0.3351, 0.0046, 0.6011], ["C", 0.1649, 0.1688, 0.6017], ["C", 0.3316, 0.5069, 0.6035], ["C", 0.5033, 0.8333, 0.603], ["C", 0.4993, 0.336, 0.6014], ["C", 0.6685, 0.6672, 0.6051], ["C", 0.8301, 0.0017, 0.6053], ["C", 0.6682, 0.1688, 0.6011], ["C", 0.8322, 0.498, 0.6035], ["C", 0.0002, 0.837, 0.6015], ["C", 0.9988, 0.334, 0.6051], ["Si", 0.1665, 0.6666, 0.5602], ["Si", 0.3334, 0.0009, 0.5591], ["Si", 0.1661, 0.167, 0.5596], ["Si", 0.3327, 0.5017, 0.5605], ["Si", 0.501, 0.8324, 0.5604], ["Si", 0.5, 0.3338, 0.5595], ["Si", 0.6671, 0.6673, 0.5609], ["Si", 0.8316, 0.0001, 0.5613], ["Si", 0.6677, 0.1672, 0.5594], ["Si", 0.8333, 0.4996, 0.5603], ["Si", 0.9998, 0.8339, 0.5596], ["Si", 0.9995, 0.3331, 0.5608], ["C", 0.1667, 0.5, 0.546], ["C", 0.3333, 0.8333, 0.546], ["C", 0.1667, 1.0, 0.546], ["C", 0.3333, 0.3333, 0.546], ["C", 0.5, 0.6667, 0.546], ["C", 0.5, 0.1667, 0.546], ["C", 0.6667, 0.5, 0.546], ["C", 0.8333, 0.8333, 0.546], ["C", 0.6667, 1.0, 0.546], ["C", 0.8333, 0.3333, 0.546], ["C", 0.0, 0.6667, 0.546], ["C", 0.0, 0.1667, 0.546], ["Si", 0.1667, 0.5, 0.5033], ["Si", 0.3333, 0.8333, 0.5033], ["Si", 0.1667, 1.0, 0.5033], ["Si", 0.3333, 0.3333, 0.5033], ["Si", 0.5, 0.6667, 0.5033], ["Si", 0.5, 0.1667, 0.5033], ["Si", 0.6667, 0.5, 0.5033], ["Si", 0.8333, 0.8333, 0.5033], ["Si", 0.6667, 1.0, 0.5033], ["Si", 0.8333, 0.3333, 0.5033], ["Si", 0.0, 0.6667, 0.5033], ["Si", 0.0, 0.1667, 0.5033], ["C", 0.1667, 0.6667, 0.4891], ["C", 0.3333, 0.0, 0.4891], ["C", 0.1667, 0.1667, 0.4891], ["C", 0.3333, 0.5, 0.4891], ["C", 0.5, 0.8333, 0.4891], ["C", 0.5, 0.3333, 0.4891], ["C", 0.6667, 0.6667, 0.4891], ["C", 0.8333, 0.0, 0.4891], ["C", 0.6667, 0.1667, 0.4891], ["C", 0.8333, 0.5, 0.4891], ["C", 0.0, 0.8333, 0.4891], ["C", 0.0, 0.3333, 0.4891], ["Si", 0.1667, 0.6667, 0.4467], ["Si", 0.3333, 0.0, 0.4467], ["Si", 0.1667, 0.1667, 0.4467], ["Si", 0.3333, 0.5, 0.4467], ["Si", 0.5, 0.8333, 0.4467], ["Si", 0.5, 0.3333, 0.4467], ["Si", 0.6667, 0.6667, 0.4467], ["Si", 0.8333, 0.0, 0.4467], ["Si", 0.6667, 0.1667, 0.4467], ["Si", 0.8333, 0.5, 0.4467], ["Si", 0.0, 0.8333, 0.4467], ["Si", 0.0, 0.3333, 0.4467], ["C", 1.0, 0.5, 0.4326], ["C", 0.1667, 0.8333, 0.4326], ["C", 0.0, 0.0, 0.4326], ["C", 0.1667, 0.3333, 0.4326], ["C", 0.3333, 0.6667, 0.4326], ["C", 0.3333, 0.1667, 0.4326], ["C", 0.5, 0.5, 0.4326], ["C", 0.6667, 0.8333, 0.4326], ["C", 0.5, 1.0, 0.4326], ["C", 0.6667, 0.3333, 0.4326], ["C", 0.8333, 0.6667, 0.4326], ["C", 0.8333, 0.1667, 0.4326], ["Si", 1.0, 0.5, 0.39], ["Si", 0.1667, 0.8333, 0.39], ["Si", 0.0, 0.0, 0.39], ["Si", 0.1667, 0.3333, 0.39], ["Si", 0.3333, 0.6667, 0.39], ["Si", 0.3333, 0.1667, 0.39], ["Si", 0.5, 0.5, 0.39], ["Si", 0.6667, 0.8333, 0.39], ["Si", 0.5, 1.0, 0.39], ["Si", 0.6667, 0.3333, 0.39], ["Si", 0.8333, 0.6667, 0.39], ["Si", 0.8333, 0.1667, 0.39], ["C", 0.1667, 0.6667, 0.3758], ["C", 0.3333, 0.0, 0.3758], ["C", 0.1667, 0.1667, 0.3758], ["C", 0.3333, 0.5, 0.3758], ["C", 0.5, 0.8333, 0.3758], ["C", 0.5, 0.3333, 0.3758], ["C", 0.6667, 0.6667, 0.3758], ["C", 0.8333, 0.0, 0.3758], ["C", 0.6667, 0.1667, 0.3758], ["C", 0.8333, 0.5, 0.3758], ["C", 0.0, 0.8333, 0.3758], ["C", 0.0, 0.3333, 0.3758], ["H", 0.1667, 0.6667, 0.3518], ["H", 0.3333, 0.0, 0.3518], ["H", 0.1667, 0.1667, 0.3518], ["H", 0.3333, 0.5, 0.3518], ["H", 0.5, 0.8333, 0.3518], ["H", 0.5, 0.3333, 0.3518], ["H", 0.6667, 0.6667, 0.3518], ["H", 0.8333, 0.0, 0.3518], ["H", 0.6667, 0.1667, 0.3518], ["H", 0.8333, 0.5, 0.3518], ["H", 0.0, 0.8333, 0.3518], ["H", 0.0, 0.3333, 0.3518], ["Si", 0.9979, 0.5024, 0.9994], ["Si", 0.1638, 0.8417, 0.9973], ["Si", 0.9989, 0.0034, 0.9995], ["Si", 0.1686, 0.3351, 0.0014], ["Si", 0.3327, 0.6646, 0.9969], ["Si", 0.336, 0.1709, 0.0018], ["Si", 0.4992, 0.501, 0.0016], ["Si", 0.6632, 0.8366, 0.0023], ["Si", 0.4949, 0.9969, 0.9996], ["Si", 0.6664, 0.3362, 0.001], ["Si", 0.8299, 0.6727, 0.9981], ["Si", 0.8315, 0.1721, 0.9997], ["C", 0.1673, 0.6715, 0.0104], ["C", 0.3311, 0.0, 0.0141], ["C", 0.1657, 0.1673, 0.0144], ["C", 0.333, 0.503, 0.0148], ["C", 0.4946, 0.8319, 0.014], ["C", 0.5018, 0.3371, 0.0152], ["C", 0.6658, 0.6696, 0.0147], ["C", 0.8321, 0.0046, 0.0134], ["C", 0.6624, 0.1655, 0.014], ["C", 0.8333, 0.506, 0.0137], ["C", 0.9976, 0.8352, 0.0132], ["C", 0.0002, 0.3363, 0.014], ["Si", 0.1671, 0.6678, 0.0553], ["Si", 0.3327, 0.9993, 0.0565], ["Si", 0.1663, 0.1664, 0.0568], ["Si", 0.3334, 0.5012, 0.0569], ["Si", 0.4983, 0.8324, 0.0566], ["Si", 0.5006, 0.3341, 0.0572], ["Si", 0.6669, 0.6669, 0.057], ["Si", 0.8334, 0.0012, 0.0565], ["Si", 0.6656, 0.166, 0.0566], ["Si", 0.8336, 0.5018, 0.0563], ["Si", 0.9997, 0.8332, 0.0561], ["Si", 0.9999, 0.3339, 0.0566], ["C", 0.1667, 0.5, 0.0707], ["C", 0.3333, 0.8333, 0.0707], ["C", 0.1667, 1.0, 0.0707], ["C", 0.3333, 0.3333, 0.0707], ["C", 0.5, 0.6667, 0.0707], ["C", 0.5, 0.1667, 0.0707], ["C", 0.6667, 0.5, 0.0707], ["C", 0.8333, 0.8333, 0.0707], ["C", 0.6667, 1.0, 0.0707], ["C", 0.8333, 0.3333, 0.0707], ["C", 0.0, 0.6667, 0.0707], ["C", 0.0, 0.1667, 0.0707], ["Si", 0.1667, 0.5, 0.1133], ["Si", 0.3333, 0.8333, 0.1133], ["Si", 0.1667, 1.0, 0.1133], ["Si", 0.3333, 0.3333, 0.1133], ["Si", 0.5, 0.6667, 0.1133], ["Si", 0.5, 0.1667, 0.1133], ["Si", 0.6667, 0.5, 0.1133], ["Si", 0.8333, 0.8333, 0.1133], ["Si", 0.6667, 1.0, 0.1133], ["Si", 0.8333, 0.3333, 0.1133], ["Si", 0.0, 0.6667, 0.1133], ["Si", 0.0, 0.1667, 0.1133], ["C", 0.1667, 0.6667, 0.1275], ["C", 0.3333, 0.0, 0.1275], ["C", 0.1667, 0.1667, 0.1275], ["C", 0.3333, 0.5, 0.1275], ["C", 0.5, 0.8333, 0.1275], ["C", 0.5, 0.3333, 0.1275], ["C", 0.6667, 0.6667, 0.1275], ["C", 0.8333, 0.0, 0.1275], ["C", 0.6667, 0.1667, 0.1275], ["C", 0.8333, 0.5, 0.1275], ["C", 0.0, 0.8333, 0.1275], ["C", 0.0, 0.3333, 0.1275], ["Si", 0.1667, 0.6667, 0.17], ["Si", 0.3333, 0.0, 0.17], ["Si", 0.1667, 0.1667, 0.17], ["Si", 0.3333, 0.5, 0.17], ["Si", 0.5, 0.8333, 0.17], ["Si", 0.5, 0.3333, 0.17], ["Si", 0.6667, 0.6667, 0.17], ["Si", 0.8333, 0.0, 0.17], ["Si", 0.6667, 0.1667, 0.17], ["Si", 0.8333, 0.5, 0.17], ["Si", 0.0, 0.8333, 0.17], ["Si", 0.0, 0.3333, 0.17], ["C", 1.0, 0.5, 0.184], ["C", 0.1667, 0.8333, 0.184], ["C", 0.0, 0.0, 0.184], ["C", 0.1667, 0.3333, 0.184], ["C", 0.3333, 0.6667, 0.184], ["C", 0.3333, 0.1667, 0.184], ["C", 0.5, 0.5, 0.184], ["C", 0.6667, 0.8333, 0.184], ["C", 0.5, 1.0, 0.184], ["C", 0.6667, 0.3333, 0.184], ["C", 0.8333, 0.6667, 0.184], ["C", 0.8333, 0.1667, 0.184], ["Si", 1.0, 0.5, 0.2266], ["Si", 0.1667, 0.8333, 0.2266], ["Si", 0.0, 0.0, 0.2266], ["Si", 0.1667, 0.3333, 0.2266], ["Si", 0.3333, 0.6667, 0.2266], ["Si", 0.3333, 0.1667, 0.2266], ["Si", 0.5, 0.5, 0.2266], ["Si", 0.6667, 0.8333, 0.2266], ["Si", 0.5, 1.0, 0.2266], ["Si", 0.6667, 0.3333, 0.2266], ["Si", 0.8333, 0.6667, 0.2266], ["Si", 0.8333, 0.1667, 0.2266], ["C", 0.1667, 0.6667, 0.2408], ["C", 0.3333, 0.0, 0.2408], ["C", 0.1667, 0.1667, 0.2408], ["C", 0.3333, 0.5, 0.2408], ["C", 0.5, 0.8333, 0.2408], ["C", 0.5, 0.3333, 0.2408], ["C", 0.6667, 0.6667, 0.2408], ["C", 0.8333, 0.0, 0.2408], ["C", 0.6667, 0.1667, 0.2408], ["C", 0.8333, 0.5, 0.2408], ["C", 0.0, 0.8333, 0.2408], ["C", 0.0, 0.3333, 0.2408], ["H", 0.1667, 0.6667, 0.2649], ["H", 0.3333, 0.0, 0.2649], ["H", 0.1667, 0.1667, 0.2649], ["H", 0.3333, 0.5, 0.2649], ["H", 0.5, 0.8333, 0.2649], ["H", 0.5, 0.3333, 0.2649], ["H", 0.6667, 0.6667, 0.2649], ["H", 0.8333, 0.0, 0.2649], ["H", 0.6667, 0.1667, 0.2649], ["H", 0.8333, 0.5, 0.2649], ["H", 0.0, 0.8333, 0.2649], ["H", 0.0, 0.3333, 0.2649], ["O", 0.0457, 0.1691, 0.7062], ["O", 0.2454, 0.1662, 0.7534], ["Hf", 0.9831, 0.309, 0.6903], ["O", 0.6415, 0.3193, 0.8166], ["Si", 0.8671, 0.0718, 0.8979], ["O", 0.6508, 0.5993, 0.693], ["O", 0.0194, 0.1937, 0.913], ["Hf", 0.5118, 0.0207, 0.7773], ["O", 0.6348, 0.2962, 0.6524], ["O", 0.0316, 0.2768, 0.7656], ["Si", 0.334, 0.4774, 0.9477], ["N", 0.834, 0.8556, 0.7119], ["O", 0.6523, 0.1999, 0.8641], ["O", 0.1812, 0.8586, 0.6509], ["Si", 0.1883, 0.0161, 0.7726], ["O", 0.5905, 0.5222, 0.7929], ["O", 0.2077, 0.103, 0.9125], ["O", 0.4808, 0.8115, 0.782], ["N", 0.1641, 0.0244, 0.8099], ["Hf", 0.3768, 0.6764, 0.7457], ["Hf", 0.1201, 0.7412, 0.7472], ["O", 0.9614, 0.6016, 0.8489], ["O", 0.2246, 0.7247, 0.8344], ["O", 0.59, 0.7029, 0.9179], ["Si", 0.1767, 0.2286, 0.8992], ["O", 0.5193, 0.1514, 0.9138], ["Hf", 0.6909, 0.757, 0.8727], ["O", 0.6866, 0.339, 0.9645], ["O", 0.0535, 0.7258, 0.7003], ["Si", 0.6335, 0.1562, 0.6698], ["O", 0.3559, 0.1795, 0.966], ["O", 0.3354, 0.7185, 0.655], ["O", 0.6397, 0.876, 0.8398], ["N", 0.5286, 0.0948, 0.7009], ["Si", 0.8526, 0.7958, 0.7467], ["O", 0.2403, 0.0075, 0.7016], ["O", 0.1593, 0.8695, 0.9601], ["Hf", 0.3369, 0.0442, 0.9346], ["O", 0.5943, 0.3846, 0.7298], ["N", 0.8052, 0.1815, 0.6593], ["Si", 0.2579, 0.1766, 0.8323], ["O", 0.0544, 0.3848, 0.8309], ["O", 0.646, 0.8222, 0.9649], ["N", 0.182, 0.6119, 0.7693], ["Hf", 0.4816, 0.8232, 0.9304], ["O", 0.3224, 0.3101, 0.8082], ["Hf", 0.3329, 0.8863, 0.6816], ["N", 0.5002, 0.5116, 0.9624], ["O", 0.4648, 0.4725, 0.6524], ["Si", 0.9499, 0.6105, 0.6756], ["O", 0.818, 0.4812, 0.6941], ["Si", 0.8701, 0.2543, 0.7616], ["Si", 0.0196, 0.2278, 0.8424], ["Hf", 0.7769, 0.9647, 0.8038], ["O", 0.0358, 0.9041, 0.7511], ["O", 0.4871, 0.02, 0.8217], ["O", 0.9683, 0.1157, 0.8146], ["Si", 0.6441, 0.6725, 0.9501], ["O", 0.5246, 0.2071, 0.7662], ["O", 0.8299, 0.1975, 0.963], ["Hf", 0.1778, 0.7429, 0.8797], ["O", 0.3673, 0.4853, 0.7625], ["N", 0.7343, 0.0979, 0.776], ["O", 0.6953, 0.576, 0.8797], ["Si", 0.8293, 0.3424, 0.9493], ["N", 0.2931, 0.9461, 0.7612], ["O", 0.6674, 0.8168, 0.6583], ["N", 0.1651, 0.2206, 0.8597], ["O", 0.8587, 0.2733, 0.7249], ["Hf", 0.972, 0.8588, 0.932], ["O", 0.2984, 0.7728, 0.7196], ["Hf", 0.4177, 0.1718, 0.7245], ["O", 0.7007, 0.0463, 0.908], ["Si", 0.6689, 0.7611, 0.6935], ["O", 0.3264, 0.1881, 0.6515], ["O", 0.3408, 0.3105, 0.7029], ["O", 0.9947, 0.0017, 0.963], ["O", 0.0153, 0.7081, 0.7924], ["O", 0.9755, 0.483, 0.9625], ["Hf", 0.0397, 0.9825, 0.6949], ["O", 0.0077, 0.5138, 0.656], ["Hf", 0.4274, 0.7659, 0.8297], ["O", 0.8798, 0.1473, 0.8651], ["Hf", 0.0571, 0.5464, 0.8062], ["N", 0.8555, 0.9076, 0.9003], ["O", 0.1803, 0.3302, 0.6546], ["Hf", 0.8437, 0.5241, 0.8857], ["N", 0.3423, 0.6449, 0.9562], ["Si", 0.721, 0.5294, 0.7144], ["O", 0.4026, 0.5775, 0.8201], ["O", 0.1711, 0.4548, 0.7119], ["Hf", 0.1934, 0.3187, 0.7391], ["Hf", 0.0197, 0.822, 0.8296], ["O", 0.3273, 0.861, 0.9115], ["O", 0.476, 0.9705, 0.9622], ["Si", 0.29, 0.5443, 0.8895], ["Si", 0.5429, 0.1837, 0.8373], ["O", 0.8723, 0.3985, 0.7783], ["O", 0.3965, 0.1798, 0.849], ["N", 0.8088, 0.3424, 0.9116], ["N", 0.4229, 0.7064, 0.8783], ["O", 0.5387, 0.7479, 0.7146], ["N", 0.8094, 0.6925, 0.9585], ["O", 0.8783, 0.6766, 0.6526], ["N", 0.3005, 0.4151, 0.9098], ["O", 0.136, 0.5324, 0.8885], ["N", 0.817, 0.6214, 0.7456], ["Si", 0.4241, 0.4736, 0.797], ["Si", 0.3314, 0.3296, 0.6674], ["O", 0.5085, 0.0099, 0.6496], ["O", 0.994, 0.6915, 0.9081], ["O", 0.1948, 0.3473, 0.9648], ["O", 0.1352, 0.8922, 0.8665], ["Si", 0.669, 0.1837, 0.8995], ["Hf", 0.6816, 0.4172, 0.7754], ["O", 0.0039, 0.9992, 0.653], ["O", 0.8357, 0.8133, 0.8376], ["O", 0.7829, 0.834, 0.7745]]}, "structure_after_r2scan": {"lattice_angstrom": [[9.228, 5.328, 0.0], [-9.228, 5.328, 0.0], [0.0, 0.0, 44.44]], "sites_fractional": [["Si", 0.0037, 0.5038, 0.6173], ["Si", 0.1694, 0.8382, 0.6155], ["Si", 0.0006, 0.9993, 0.6164], ["Si", 0.17, 0.3339, 0.6167], ["Si", 0.3345, 0.6767, 0.6192], ["Si", 0.3335, 0.1677, 0.6147], ["Si", 0.4968, 0.497, 0.6164], ["Si", 0.6682, 0.8289, 0.6211], ["Si", 0.504, 0.9995, 0.6127], ["Si", 0.6616, 0.3262, 0.6164], ["Si", 0.8398, 0.6666, 0.6163], ["Si", 0.8302, 0.1671, 0.62], ["C", 0.1667, 0.6686, 0.6026], ["C", 0.3366, 0.0026, 0.6013], ["C", 0.1659, 0.1669, 0.6018], ["C", 0.333, 0.5048, 0.6036], ["C", 0.5049, 0.8316, 0.6029], ["C", 0.5008, 0.334, 0.6016], ["C", 0.6685, 0.6647, 0.6049], ["C", 0.8314, 0.9994, 0.6052], ["C", 0.67, 0.1672, 0.6012], ["C", 0.8327, 0.4959, 0.6035], ["C", 0.0011, 0.8346, 0.6016], ["C", 0.0012, 0.3336, 0.6053], ["Si", 0.1666, 0.6667, 0.5602], ["Si", 0.3336, 0.0006, 0.5593], ["Si", 0.1662, 0.1667, 0.5597], ["Si", 0.3329, 0.5014, 0.5606], ["Si", 0.5014, 0.8321, 0.5604], ["Si", 0.5005, 0.3335, 0.5597], ["Si", 0.6669, 0.6667, 0.5609], ["Si", 0.8318, 0.9996, 0.5613], ["Si", 0.6681, 0.1669, 0.5595], ["Si", 0.8331, 0.499, 0.5604], ["Si", 0.0001, 0.8335, 0.5597], ["Si", 0.0, 0.333, 0.5609], ["C", 0.1667, 0.5, 0.546], ["C", 0.3333, 0.8333, 0.546], ["C", 0.1667, 1.0, 0.546], ["C", 0.3333, 0.3333, 0.546], ["C", 0.5, 0.6667, 0.546], ["C", 0.5, 0.1667, 0.546], ["C", 0.6667, 0.5, 0.546], ["C", 0.8333, 0.8333, 0.546], ["C", 0.6667, 1.0, 0.546], ["C", 0.8333, 0.3333, 0.546], ["C", 0.0, 0.6667, 0.546], ["C", 0.0, 0.1667, 0.546], ["Si", 0.1667, 0.5, 0.5033], ["Si", 0.3333, 0.8333, 0.5033], ["Si", 0.1667, 1.0, 0.5033], ["Si", 0.3333, 0.3333, 0.5033], ["Si", 0.5, 0.6667, 0.5033], ["Si", 0.5, 0.1667, 0.5033], ["Si", 0.6667, 0.5, 0.5033], ["Si", 0.8333, 0.8333, 0.5033], ["Si", 0.6667, 1.0, 0.5033], ["Si", 0.8333, 0.3333, 0.5033], ["Si", 0.0, 0.6667, 0.5033], ["Si", 0.0, 0.1667, 0.5033], ["C", 0.1667, 0.6667, 0.4891], ["C", 0.3333, 0.0, 0.4891], ["C", 0.1667, 0.1667, 0.4891], ["C", 0.3333, 0.5, 0.4891], ["C", 0.5, 0.8333, 0.4891], ["C", 0.5, 0.3333, 0.4891], ["C", 0.6667, 0.6667, 0.4891], ["C", 0.8333, 0.0, 0.4891], ["C", 0.6667, 0.1667, 0.4891], ["C", 0.8333, 0.5, 0.4891], ["C", 0.0, 0.8333, 0.4891], ["C", 0.0, 0.3333, 0.4891], ["Si", 0.1667, 0.6667, 0.4467], ["Si", 0.3333, 0.0, 0.4467], ["Si", 0.1667, 0.1667, 0.4467], ["Si", 0.3333, 0.5, 0.4467], ["Si", 0.5, 0.8333, 0.4467], ["Si", 0.5, 0.3333, 0.4467], ["Si", 0.6667, 0.6667, 0.4467], ["Si", 0.8333, 0.0, 0.4467], ["Si", 0.6667, 0.1667, 0.4467], ["Si", 0.8333, 0.5, 0.4467], ["Si", 0.0, 0.8333, 0.4467], ["Si", 0.0, 0.3333, 0.4467], ["C", 1.0, 0.5, 0.4326], ["C", 0.1667, 0.8333, 0.4326], ["C", 0.0, 0.0, 0.4326], ["C", 0.1667, 0.3333, 0.4326], ["C", 0.3333, 0.6667, 0.4326], ["C", 0.3333, 0.1667, 0.4326], ["C", 0.5, 0.5, 0.4326], ["C", 0.6667, 0.8333, 0.4326], ["C", 0.5, 1.0, 0.4326], ["C", 0.6667, 0.3333, 0.4326], ["C", 0.8333, 0.6667, 0.4326], ["C", 0.8333, 0.1667, 0.4326], ["Si", 1.0, 0.5, 0.39], ["Si", 0.1667, 0.8333, 0.39], ["Si", 0.0, 0.0, 0.39], ["Si", 0.1667, 0.3333, 0.39], ["Si", 0.3333, 0.6667, 0.39], ["Si", 0.3333, 0.1667, 0.39], ["Si", 0.5, 0.5, 0.39], ["Si", 0.6667, 0.8333, 0.39], ["Si", 0.5, 1.0, 0.39], ["Si", 0.6667, 0.3333, 0.39], ["Si", 0.8333, 0.6667, 0.39], ["Si", 0.8333, 0.1667, 0.39], ["C", 0.1667, 0.6667, 0.3758], ["C", 0.3333, 0.0, 0.3758], ["C", 0.1667, 0.1667, 0.3758], ["C", 0.3333, 0.5, 0.3758], ["C", 0.5, 0.8333, 0.3758], ["C", 0.5, 0.3333, 0.3758], ["C", 0.6667, 0.6667, 0.3758], ["C", 0.8333, 0.0, 0.3758], ["C", 0.6667, 0.1667, 0.3758], ["C", 0.8333, 0.5, 0.3758], ["C", 0.0, 0.8333, 0.3758], ["C", 0.0, 0.3333, 0.3758], ["H", 0.1667, 0.6667, 0.3518], ["H", 0.3333, 0.0, 0.3518], ["H", 0.1667, 0.1667, 0.3518], ["H", 0.3333, 0.5, 0.3518], ["H", 0.5, 0.8333, 0.3518], ["H", 0.5, 0.3333, 0.3518], ["H", 0.6667, 0.6667, 0.3518], ["H", 0.8333, 0.0, 0.3518], ["H", 0.6667, 0.1667, 0.3518], ["H", 0.8333, 0.5, 0.3518], ["H", 0.0, 0.8333, 0.3518], ["H", 0.0, 0.3333, 0.3518], ["Si", 0.997, 0.4988, 0.9992], ["Si", 0.1643, 0.8387, 0.9977], ["Si", 0.9991, 0.0004, 0.9993], ["Si", 0.1679, 0.3317, 0.0016], ["Si", 0.3316, 0.6606, 0.9966], ["Si", 0.3361, 0.1684, 0.0016], ["Si", 0.4987, 0.4975, 0.0012], ["Si", 0.6629, 0.8331, 0.0015], ["Si", 0.4953, 0.9938, 0.9994], ["Si", 0.6665, 0.3328, 0.0008], ["Si", 0.8292, 0.6689, 0.9981], ["Si", 0.8315, 0.1687, 1.0], ["C", 0.1666, 0.6683, 0.0104], ["C", 0.3318, 0.998, 0.0141], ["C", 0.1657, 0.1647, 0.0144], ["C", 0.3326, 0.4998, 0.0148], ["C", 0.495, 0.8288, 0.0137], ["C", 0.5021, 0.3346, 0.015], ["C", 0.6652, 0.6668, 0.0145], ["C", 0.8317, 0.0012, 0.0131], ["C", 0.6623, 0.1628, 0.014], ["C", 0.8329, 0.5031, 0.0136], ["C", 0.9973, 0.8323, 0.0133], ["C", 0.0003, 0.3337, 0.0141], ["Si", 0.167, 0.6672, 0.0553], ["Si", 0.3328, 0.9991, 0.0564], ["Si", 0.1662, 0.1658, 0.0567], ["Si", 0.3334, 0.5008, 0.0568], ["Si", 0.4982, 0.8318, 0.0564], ["Si", 0.5008, 0.3338, 0.0571], ["Si", 0.6667, 0.6664, 0.0568], ["Si", 0.8331, 0.0005, 0.0563], ["Si", 0.6653, 0.1654, 0.0565], ["Si", 0.8335, 0.5014, 0.0562], ["Si", 0.9995, 0.8326, 0.056], ["Si", 1.0, 0.3334, 0.0565], ["C", 0.1667, 0.5, 0.0707], ["C", 0.3333, 0.8333, 0.0707], ["C", 0.1667, 1.0, 0.0707], ["C", 0.3333, 0.3333, 0.0707], ["C", 0.5, 0.6667, 0.0707], ["C", 0.5, 0.1667, 0.0707], ["C", 0.6667, 0.5, 0.0707], ["C", 0.8333, 0.8333, 0.0707], ["C", 0.6667, 1.0, 0.0707], ["C", 0.8333, 0.3333, 0.0707], ["C", 0.0, 0.6667, 0.0707], ["C", 0.0, 0.1667, 0.0707], ["Si", 0.1667, 0.5, 0.1133], ["Si", 0.3333, 0.8333, 0.1133], ["Si", 0.1667, 1.0, 0.1133], ["Si", 0.3333, 0.3333, 0.1133], ["Si", 0.5, 0.6667, 0.1133], ["Si", 0.5, 0.1667, 0.1133], ["Si", 0.6667, 0.5, 0.1133], ["Si", 0.8333, 0.8333, 0.1133], ["Si", 0.6667, 1.0, 0.1133], ["Si", 0.8333, 0.3333, 0.1133], ["Si", 0.0, 0.6667, 0.1133], ["Si", 0.0, 0.1667, 0.1133], ["C", 0.1667, 0.6667, 0.1275], ["C", 0.3333, 0.0, 0.1275], ["C", 0.1667, 0.1667, 0.1275], ["C", 0.3333, 0.5, 0.1275], ["C", 0.5, 0.8333, 0.1275], ["C", 0.5, 0.3333, 0.1275], ["C", 0.6667, 0.6667, 0.1275], ["C", 0.8333, 0.0, 0.1275], ["C", 0.6667, 0.1667, 0.1275], ["C", 0.8333, 0.5, 0.1275], ["C", 0.0, 0.8333, 0.1275], ["C", 0.0, 0.3333, 0.1275], ["Si", 0.1667, 0.6667, 0.17], ["Si", 0.3333, 0.0, 0.17], ["Si", 0.1667, 0.1667, 0.17], ["Si", 0.3333, 0.5, 0.17], ["Si", 0.5, 0.8333, 0.17], ["Si", 0.5, 0.3333, 0.17], ["Si", 0.6667, 0.6667, 0.17], ["Si", 0.8333, 0.0, 0.17], ["Si", 0.6667, 0.1667, 0.17], ["Si", 0.8333, 0.5, 0.17], ["Si", 0.0, 0.8333, 0.17], ["Si", 0.0, 0.3333, 0.17], ["C", 1.0, 0.5, 0.184], ["C", 0.1667, 0.8333, 0.184], ["C", 0.0, 0.0, 0.184], ["C", 0.1667, 0.3333, 0.184], ["C", 0.3333, 0.6667, 0.184], ["C", 0.3333, 0.1667, 0.184], ["C", 0.5, 0.5, 0.184], ["C", 0.6667, 0.8333, 0.184], ["C", 0.5, 1.0, 0.184], ["C", 0.6667, 0.3333, 0.184], ["C", 0.8333, 0.6667, 0.184], ["C", 0.8333, 0.1667, 0.184], ["Si", 1.0, 0.5, 0.2266], ["Si", 0.1667, 0.8333, 0.2266], ["Si", 0.0, 0.0, 0.2266], ["Si", 0.1667, 0.3333, 0.2266], ["Si", 0.3333, 0.6667, 0.2266], ["Si", 0.3333, 0.1667, 0.2266], ["Si", 0.5, 0.5, 0.2266], ["Si", 0.6667, 0.8333, 0.2266], ["Si", 0.5, 1.0, 0.2266], ["Si", 0.6667, 0.3333, 0.2266], ["Si", 0.8333, 0.6667, 0.2266], ["Si", 0.8333, 0.1667, 0.2266], ["C", 0.1667, 0.6667, 0.2408], ["C", 0.3333, 0.0, 0.2408], ["C", 0.1667, 0.1667, 0.2408], ["C", 0.3333, 0.5, 0.2408], ["C", 0.5, 0.8333, 0.2408], ["C", 0.5, 0.3333, 0.2408], ["C", 0.6667, 0.6667, 0.2408], ["C", 0.8333, 0.0, 0.2408], ["C", 0.6667, 0.1667, 0.2408], ["C", 0.8333, 0.5, 0.2408], ["C", 0.0, 0.8333, 0.2408], ["C", 0.0, 0.3333, 0.2408], ["H", 0.1667, 0.6667, 0.2649], ["H", 0.3333, 0.0, 0.2649], ["H", 0.1667, 0.1667, 0.2649], ["H", 0.3333, 0.5, 0.2649], ["H", 0.5, 0.8333, 0.2649], ["H", 0.5, 0.3333, 0.2649], ["H", 0.6667, 0.6667, 0.2649], ["H", 0.8333, 0.0, 0.2649], ["H", 0.6667, 0.1667, 0.2649], ["H", 0.8333, 0.5, 0.2649], ["H", 0.0, 0.8333, 0.2649], ["H", 0.0, 0.3333, 0.2649], ["O", 0.0574, 0.1533, 0.7057], ["O", 0.2639, 0.1582, 0.7546], ["Hf", 0.9938, 0.2896, 0.69], ["O", 0.6489, 0.3046, 0.8168], ["Si", 0.8681, 0.0575, 0.8974], ["O", 0.6517, 0.5938, 0.6946], ["O", 0.0185, 0.182, 0.9123], ["Hf", 0.5148, 0.9963, 0.7742], ["O", 0.638, 0.2901, 0.6528], ["O", 0.0356, 0.2584, 0.7656], ["Si", 0.3318, 0.4712, 0.9477], ["N", 0.8375, 0.8513, 0.7121], ["O", 0.6498, 0.1702, 0.8635], ["O", 0.1827, 0.8576, 0.6516], ["Si", 0.1966, 0.004, 0.7727], ["O", 0.5908, 0.5036, 0.7925], ["O", 0.2069, 0.0914, 0.9129], ["O", 0.4737, 0.7878, 0.781], ["N", 0.1694, 0.0108, 0.8097], ["Hf", 0.3512, 0.6359, 0.7398], ["Hf", 0.1148, 0.7279, 0.7473], ["O", 0.9641, 0.5896, 0.8474], ["O", 0.2269, 0.7062, 0.8331], ["O", 0.5905, 0.694, 0.9164], ["Si", 0.1765, 0.2163, 0.8992], ["O", 0.5255, 0.1474, 0.9138], ["Hf", 0.7049, 0.7442, 0.8726], ["O", 0.6879, 0.3344, 0.9642], ["O", 0.0407, 0.7317, 0.6994], ["Si", 0.6418, 0.1522, 0.67], ["O", 0.3579, 0.1771, 0.9659], ["O", 0.337, 0.7143, 0.6546], ["O", 0.6356, 0.8503, 0.841], ["N", 0.5381, 0.0853, 0.7014], ["Si", 0.8586, 0.791, 0.7468], ["O", 0.2524, 0.004, 0.7017], ["O", 0.162, 0.8653, 0.9606], ["Hf", 0.3442, 0.0418, 0.9349], ["O", 0.6013, 0.3786, 0.7307], ["N", 0.8137, 0.1795, 0.6594], ["Si", 0.2631, 0.1611, 0.8325], ["O", 0.0581, 0.3701, 0.831], ["O", 0.645, 0.8152, 0.9639], ["N", 0.1792, 0.598, 0.7679], ["Hf", 0.4792, 0.8131, 0.9294], ["O", 0.3252, 0.295, 0.8086], ["Hf", 0.3408, 0.8817, 0.6812], ["N", 0.4994, 0.5075, 0.962], ["O", 0.4663, 0.4688, 0.6527], ["Si", 0.9457, 0.6059, 0.6751], ["O", 0.8201, 0.4757, 0.6944], ["Si", 0.8739, 0.2361, 0.7614], ["Si", 0.0245, 0.2124, 0.8418], ["Hf", 0.7815, 0.9496, 0.8055], ["O", 0.0423, 0.8999, 0.751], ["O", 0.4929, 0.0051, 0.819], ["O", 0.975, 0.1024, 0.8137], ["Si", 0.6445, 0.666, 0.9491], ["O", 0.5365, 0.1914, 0.7654], ["O", 0.8298, 0.1911, 0.9633], ["Hf", 0.1947, 0.7377, 0.8795], ["O", 0.3636, 0.4674, 0.7632], ["N", 0.7399, 0.0789, 0.776], ["O", 0.7159, 0.5687, 0.8807], ["Si", 0.8291, 0.3342, 0.9491], ["N", 0.2946, 0.9284, 0.7611], ["O", 0.67, 0.8113, 0.6584], ["N", 0.1682, 0.2045, 0.8597], ["O", 0.871, 0.2604, 0.7244], ["Hf", 0.9788, 0.8511, 0.9327], ["O", 0.2828, 0.7528, 0.7172], ["Hf", 0.4298, 0.1682, 0.7242], ["O", 0.7032, 0.0339, 0.908], ["Si", 0.6709, 0.757, 0.694], ["O", 0.3281, 0.184, 0.6514], ["O", 0.3504, 0.3052, 0.703], ["O", 0.9961, 0.9955, 0.9629], ["O", 0.0172, 0.6936, 0.7918], ["O", 0.9742, 0.4769, 0.9624], ["Hf", 0.0437, 0.9521, 0.6926], ["O", 0.0105, 0.5171, 0.6556], ["Hf", 0.4295, 0.7513, 0.8264], ["O", 0.8812, 0.1268, 0.8639], ["Hf", 0.0598, 0.5319, 0.8058], ["N", 0.8618, 0.8956, 0.9004], ["O", 0.183, 0.3267, 0.6552], ["Hf", 0.8662, 0.5184, 0.8863], ["N", 0.3401, 0.6383, 0.9561], ["Si", 0.7258, 0.5253, 0.7154], ["O", 0.4058, 0.5604, 0.8212], ["O", 0.1917, 0.448, 0.7138], ["Hf", 0.1953, 0.2926, 0.74], ["Hf", 0.027, 0.808, 0.8292], ["O", 0.3299, 0.8618, 0.9125], ["O", 0.4767, 0.9655, 0.9622], ["Si", 0.2702, 0.5279, 0.8901], ["Si", 0.5471, 0.1642, 0.8362], ["O", 0.8753, 0.3802, 0.7776], ["O", 0.4027, 0.1636, 0.8484], ["N", 0.8119, 0.3295, 0.9114], ["N", 0.3944, 0.6969, 0.8809], ["O", 0.5365, 0.7438, 0.7136], ["N", 0.8097, 0.687, 0.9584], ["O", 0.873, 0.672, 0.6525], ["N", 0.2927, 0.4046, 0.9099], ["O", 0.1142, 0.514, 0.8888], ["N", 0.8271, 0.6173, 0.7458], ["Si", 0.4252, 0.4581, 0.7971], ["Si", 0.3349, 0.3247, 0.6678], ["O", 0.5163, 0.0071, 0.6496], ["O", 0.0083, 0.6912, 0.9081], ["O", 0.1937, 0.3421, 0.9651], ["O", 0.1506, 0.883, 0.8647], ["Si", 0.6717, 0.1715, 0.8991], ["Hf", 0.6863, 0.4009, 0.776], ["O", 0.0046, 0.9955, 0.6528], ["O", 0.8466, 0.8078, 0.8376], ["O", 0.79, 0.8241, 0.7755]]}, "definitions": "The barrier for holes is the channel's valence edge less the insulator's, and that for electrons is the insulator's conduction edge less the channel's. By our own rule, the glass's valence edge passes over one filled level for every 20 anions, which in oxides usually puts it 0.2 to 0.7 eV under the highest, and with nitrogen can put it further. Its conduction edge passes over up to as many empty levels that are spread over fewer than ten atoms.", "run_times": ["r²SCAN and HSE06 on the channel's crystal (8 atoms): 8 s on 16 vCPUs (Intel Xeon).", "melt, quench and vibrations of the glass with PET-MAD, 6 runs (107 atoms): 2,197 to 2,683 s each on 4 vCPUs (AMD EPYC).", "r²SCAN relaxation of the glass in the DFT code, 6 runs (107 atoms): 166 to 1,080 s each on 16 vCPUs (AMD EPYC, Intel Xeon).", "levels of the glass in the DFT code, once with HSE06 and twice with dielectric-dependent PBE0, 6 runs (107 atoms): 377 to 903 s each on 16 vCPUs (AMD EPYC, Intel Xeon).", "melt and quench of the insulator on the channel with PET-MAD, 10 runs (286 atoms): 690 to 2,000 s each on 16 vCPUs (AMD EPYC, Intel Xeon).", "r²SCAN relaxation of the stack in the DFT code, 10 runs (382 atoms): 276 to 646 s each on 16 vCPUs (AMD EPYC, Intel Xeon)."]}